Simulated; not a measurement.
{"formula": "Bi4Ru2O11", "space_group": "P-1", "property": "refractive index and optical absorption", "method": {"name": "r²SCAN by independent particles, moved to HSE06's gap, without excitons, local fields, phonons or spin–orbit coupling", "program": "dft", "known_error": "We have no test on magnets, and in our tests on 54 other crystals with direct gaps over 1.2 eV, it missed the refractive index measured below the gap by 3% on average."}, "notes": ["Spin–orbit coupling, which is left out, may change the gap and this spectrum.", "The onsets share the error of HSE06's gap. In our one test on a magnet of a 4d or 5d metal HSE06's gap was about 2 eV wider than the measured one, and in 44 magnetic insulators of 3d metals it missed by 0.7 eV on average.", "The remaining notes are on the crystal's structure and ground state.", "The magnetic orders were compared without spin–orbit coupling, which is strong on Ru, and can change which is lowest.", "r²SCAN can choose the wrong magnetic order, or give one to a crystal that really has none."], "caution": "Some of these results are doubtful; see the notes after them.", "structure": {"cell": {"a": 6.494, "b": 7.497, "c": 9.854, "alpha": 79.18, "beta": 88.64, "gamma": 89.96}, "sites": [["Bi", "2i", 0.0232, 0.0493, 0.3218], ["Bi", "2i", 0.1026, 0.5476, 0.3318], ["Bi", "2i", 0.2558, 0.3739, 0.0183], ["Bi", "2i", 0.253, 0.8753, 0.0216], ["Ru", "2i", 0.431, 0.2041, 0.6857], ["Ru", "2i", 0.4347, 0.7032, 0.6885], ["O", "2i", 0.0371, 0.0882, 0.1052], ["O", "2i", 0.0831, 0.6142, 0.1139], ["O", "2i", 0.1404, 0.2465, 0.6502], ["O", "2i", 0.1391, 0.668, 0.6744], ["O", "2i", 0.2725, 0.2744, 0.268], ["O", "2i", 0.2764, 0.8449, 0.2659], ["O", "2i", 0.3481, 0.946, 0.7167], ["O", "2i", 0.3865, 0.1825, 0.8858], ["O", "2i", 0.4093, 0.6328, 0.896], ["O", "2i", 0.5044, 0.5428, 0.3267], ["O", "2i", 0.492, 0.7866, 0.5011]], "relaxed_in": "r²SCAN", "starting_structure": "a guess, made by putting other elements into another crystal's structure, and relaxing or resizing it with learned potentials"}, "values": {"refractive_index_at_long_wavelengths": 3.03, "electronic_permittivity": 9.19, "refractive_index_at_589_nm": 3.98, "refractive_index_at_589_nm_by_polarisation": {"at 45° from a": 3.64, "at 42° from b": 3.83, "at 21° from c": 4.46}, "birefringence_at_long_wavelengths": 0.1, "birefringence_at_589_nm": 0.817, "abbe_number": null, "onset_of_direct_absorption_at_1_per_μm_eV": 1.44, "onset_above_band_gap_eV": 0.09, "onset_of_direct_absorption_at_10_per_μm_eV": 1.89, "direct_absorption_at_589_nm_per_μm": 16, "efficiency_of_an_ideal_solar_cell_0.5_μm_thick_by_direct_absorption_percent": 29.4}, "ground_state": {"method": "r²SCAN", "program": "dft", "energy_above_hull_meV_per_atom": 2, "magnetic_order": "antiferromagnetic"}, "notes_on_the_results": {"notes": ["Every transition is moved up by 0.94 eV, which makes the least direct gap 1.37 eV, as in HSE06. That is also its band gap, to within 0.02 eV.", "The transition across r²SCAN's least direct gap is weak: its Kane energy 2|p|²/m is 0.02 eV, as a mean over polarisations. That is summed over the 2 transitions within about 0.03 eV of the lowest. The first transition at that point whose mean Kane energy is 1 eV or more lies 0.95 eV higher.", "Some polarisation reaches 1 per μm at 1.41 eV, and at 1.66 eV all of them do, a spread of 0.25 eV. The first polarisation lies at 24° from b and the last at 34° from c, 78° apart.", "Up to 8 eV, the mean ε₂, smoothed, has peaks of 13 at 2.3 eV and 8.1 at 6.7 eV.", "Light of 589 nm lies above the direct gap, so the index there is the real part of a complex one, which we haven't tested and which can change fast with the wavelength. The mean index doesn't rise from 656 nm to 486, where it is 3.94 and 2.45, so it has no Abbe number.", "Sunlight (AM1.5G) offers 34.6 mA/cm² above the band gap of 1.35 eV, of which a film 500 nm thick on a mirror, with no reflection at its front, absorbs 30.4. With only the radiative loss of a perfect absorber with that gap, a film's efficiency would be 29.4%. That is as uncertain as the absorption near the edge.", "The shift exceeds the gap that it corrects, so the strength of the absorption near the edge is uncertain. Where that absorption is strong, the index is uncertain too, even at long wavelengths. In a magnet one shift for all transitions is crude, and those within an ion's own shell, which colour many such crystals, are missing. With Bi, spin–orbit coupling could lower the edge by anything from almost nothing to about 1.2 eV, depending on which states form it. If p, d or f levels of Bi form a band edge, spin–orbit coupling mixes them, which can brighten a weak or forbidden transition, though not one that parity forbids, and can shrink the spread between polarisations.", "HSE06 can hold up moments and open a false gap in a compound of a 4d or 5d metal that is really a metal, as many ruthenates and molybdates are.", "The remaining notes are on the crystal's structure and ground state.", "The ground state's band edges weren't searched for again with spin–orbit coupling, so its gap with that may be too wide.", "Without a U, the gap in r²SCAN of a compound with moments on an open d shell can be several times too narrow."]}, "run_times": {"this_property": ["HSE06 single point with band energies (68 atoms, 4 k-points, bands at 4 k-points, spin-polarised): 2.8 min on 32 vCPUs (AMD EPYC).", "r²SCAN single point with independent-particle optics (68 atoms, 48 k-points, 241 empty bands, spin-polarised): 2.3 h on 32 vCPUs (AMD EPYC).", "r²SCAN single point with independent-particle optics (68 atoms, 48 k-points, 1 k-point for the optics, 117 empty bands, spin-polarised): 8.4 min on 16 vCPUs (AMD EPYC).", "Together these used 78 vCPU-hours."]}}